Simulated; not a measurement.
{"formula": "Rb2PtI5", "space_group": "Cmmm", "property": "Bader charges", "method": {"name": "r²SCAN+rVV10, with Bader's analysis of the density", "program": "our DFT code", "known_error": "In our tests on over 100 crystals, our DFT code's and VASP's mean charges of an element differed by 0.01 e in the median, and by about 0.3 e at most, in perchlorates, where our DFT code's match a calculation with all the electrons."}, "notes": ["Sites are numbered by element in the order of the structure's list, and are given only where an element's atoms differ by 0.05 e or more.", "A Bader charge is not an oxidation state: in a salt it's usually smaller, and in an alloy it also counts how the atoms share the space.", "Our own script averages the atoms' charges, and gives any maximum of the density on a bond between two like atoms of a non-metal or metalloid to those atoms.", "Electrons between the atoms, as in an electride, count as an atom's unless the density has a maximum there.", "The values leave out spin–orbit coupling."], "caution": "The crystal's structure or ground state is in some doubt; see the notes after the results.", "values": {"mean_charges_e": {"Rb": 0.85, "Pt": 0.07, "I": -0.35}, "charges_of_unlike_sites_e": {"I1": -0.31, "I2": -0.36, "I3": -0.37}, "mean_basin_volumes_Å3": {"Rb": 30.7, "Pt": 19.3, "I": 46.5}}, "structure": {"cell": {"a": 9.95, "b": 11.897, "c": 5.671}, "sites": [["Rb", "4e", 0.25, 0.25, 0], ["Pt", "2c", 0.5, 0, 0.5], ["I", "2b", 0.5, 0, 0], ["I", "4h", 0.2303, 0, 0.5], ["I", "4j", 0, 0.2757, 0.5]], "relaxed_in": "r²SCAN+rVV10", "starting_structure": "a calculated one from the Alexandria database"}, "ground_state": {"method": "r²SCAN+rVV10", "program": "our DFT code", "energy_above_hull_meV_per_atom": 37, "magnetic_order": "none"}, "notes_on_the_results": {"notes": ["The basins leave out 7% of the cell, where the density is under 0.001 electrons per bohr³.", "The remaining notes are on the crystal's structure and ground state.", "In our runs, under 1% of the halogen-rich crystals that began from a measured structure were metals without moments. So the real crystal may distort, split its valences or take moments, and have a gap, though HSE06 seldom opened one in such a metal's own structure."]}, "run_times": {"this_property": ["Our DFT code, r²SCAN+rVV10 single point with Bader charges (8 atoms, 250 k-points): 20 s on 4 vCPUs (AMD EPYC)."]}}